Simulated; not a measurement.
{"formula": "Sc2Cr4Si5", "space_group": "Ibam", "property": "vacancy", "of": {"defect": "Cr vacancy", "site": ["Cr", "8g", 0, 0.309, 0.25], "charge": 0}, "method": {"name": "r²SCAN supercell, relaxed in a fixed cell", "program": "dft", "known_error": "In 25 pure metals the vacancy's energy was 0.3 eV from the measured one on average and up to 1.1 eV off; no alloy or metallic compound was checked, and of magnetic compounds only two oxides, whose O vacancies were 0.3 and 0.9 eV too high."}, "notes": ["It is in an antiferromagnetic supercell of 110 atoms that repeats every 11.6 Å.", "In the compound the chemical potential of Cr is at most its element's, and wherever it is lower, the vacancy costs less by as much.", "An element's sites are numbered in the order in which the structure lists them.", "The remaining notes are on the crystal's structure and ground state.", "r²SCAN puts the magnetic metals Cr, Fe and Co too low in energy beside many of their compounds, so one that has been made can seem unstable, most of all where that element is among its competing phases.", "r²SCAN can give a metal moments that are too large, or that the real one lacks, and can choose the wrong order."], "caution": "The crystal's structure or ground state is in some doubt; see the notes after the results.", "values": {"formation_energy_with_its_atom_put_in_its_element_eV": 1.4, "the_same_with_no_atom_moved_eV": 1.7, "element_as": "antiferromagnetic bcc Cr (space group Im-3m)", "change_of_net_moment_muB": 0.8}, "structure": {"cell": {"a": 7.591, "b": 16.163, "c": 4.931}, "sites": [["Sc", "8j", 0.12, 0.1417, 0], ["Cr", "8g", 0, 0.309, 0.25], ["Cr", "8j", 0.2448, 0.4382, 0], ["Si", "4a", 0, 0, 0.25], ["Si", "8j", 0.0773, 0.5632, 0], ["Si", "8j", 0.2043, 0.7905, 0]], "relaxed_in": "r²SCAN", "starting_structure": "a calculated one from the Materials Project"}, "ground_state": {"method": "r²SCAN", "program": "dft", "energy_above_hull_meV_per_atom": 3, "magnetic_order": "antiferromagnetic"}, "notes_on_the_results": {"notes": ["Of the sites that DFT relaxed, the cheapest is Cr1.", "Relaxing moves the nearest atoms: 2 Cr by 0.06 Å inwards; 6 Si by between 0.17 Å inwards and 0.02 Å outwards.", "A learned potential (PET-OMat) gave DFT its first guesses, and found no other low minimum by pushing the atoms around this vacancy. Also relaxed: Cr2, 0.62 eV higher (its largest move is Si's 0.20 Å). That comparison is only on the relaxation's coarser k-points.", "The remaining notes are on the crystal's structure and ground state.", "In its magnetic order, a distortion shifts atoms by up to 0.01 Å, which is averaged out in the structure that is given."]}, "run_times": {"this_property": ["The learned potential PET-OMat, relaxations of a supercell with a vacancy (109 atoms, 2 defect positions): 49 s on 16 vCPUs (AMD EPYC).", "r²SCAN relaxation in a fixed cell, 3 runs (12 k-points, spin-polarised): from 4.5 min (109 atoms, 5 steps) to 9.8 min (109 atoms, 9 steps) on 16 vCPUs (AMD EPYC), summing to 19 min.", "r²SCAN single point, 4 runs (spin-polarised): from 19 s (22 atoms, 60 k-points) to 29 min (109 atoms, 12 k-points) on 16 vCPUs (AMD EPYC), summing to 35 min.", "r²SCAN single point (109 atoms, 100 k-points, spin-polarised): 11 min on 32 vCPUs (AMD EPYC).", "Together these used 21 vCPU-hours.", "Its runs, timed or not, include those on the perfect crystal, but not any shared ones behind its element's energy."]}}